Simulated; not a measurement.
{"formula": "Ti3CoRh2", "space_group": "P4/mmm", "property": "electric field gradients and quadrupole couplings", "method": {"name": "r²SCAN", "program": "dft", "known_error": "In our tests on 74 crystals, none a known magnet or with a U, 83 quadrupole couplings lay typically 10% from the measured ones, but small ones can be far off, and in four salts with nearly degenerate d orbitals Fe's Mössbauer splittings were mostly 1.6 to 3 times too large."}, "notes": ["The gradients are for atoms at rest. Vzz is the tensor's principal value of largest size. A coupling is the size of eQVzz/h, for the isotope's tabulated quadrupole moment Q (Stone, IAEA, INDC(NDS)-0833, 2021). A site's number counts its element's sites in the structure's order.", "The gradients are those of the magnetic state, whose order, uneven filling of the orbitals or slight distortion can give a site a gradient or an asymmetry that the structure's symmetry forbids. Where it makes a site's atoms differ, the largest is given. An NQR line leaves out the hyperfine field of that order, which would split it.", "The remaining notes are on the crystal's structure and ground state.", "r²SCAN puts the magnetic metals Cr, Fe and Co too low in energy beside many of their compounds, so one that has been made can seem unstable, most of all where that element is among its competing phases.", "r²SCAN can give a metal moments that are too large, or that the real one lacks, and can choose the wrong order."], "caution": "Some of these results are doubtful; see the notes after them.", "structure": {"cell": {"a": 3.04, "c": 9.287}, "sites": [["Ti", "1a", 0, 0, 0], ["Ti", "2g", 0, 0, 0.3424], ["Co", "1d", 0.5, 0.5, 0.5], ["Rh", "2h", 0.5, 0.5, 0.1686]], "relaxed_in": "r²SCAN", "starting_structure": "a calculated one from the Alexandria database"}, "values": {"sites": {"Ti1": {"Vzz_1e21_V_per_m2": null}, "Ti2": {"Vzz_1e21_V_per_m2": -0.42, "asymmetry": 0.0, "isotope": "49Ti", "quadrupole_coupling_size_MHz": 2.53, "highest_NQR_line_MHz": 0.543}, "Co": {"Vzz_1e21_V_per_m2": 2.12, "asymmetry": 0.0, "Vzz_axis": "along c", "isotope": "59Co", "quadrupole_coupling_size_MHz": 21.5, "highest_NQR_line_MHz": 4.6}, "Rh": {"Vzz_1e21_V_per_m2": -1.56, "asymmetry": 0.0}}}, "ground_state": {"method": "r²SCAN", "program": "dft", "energy_above_hull_meV_per_atom": 10, "magnetic_order": "antiferromagnetic"}, "notes_on_the_results": {"notes": ["In 10²¹ V/m², Vzz comes out as +0.3 (asymmetry 0.00) at Ti1. That isn't given as a value, since it changes much with the k-points.", "By Löwdin's projections, Co's d orbitals hold 7.75 electrons, and dxy + dx²−y² − (dxz + dyz)/2 − dz² is −0.04, with z along the axis of Vzz. These counts move charge from anions to cations, so they compare only between sites with like neighbours, and to about 0.03 electron. A positive imbalance makes Vzz more positive, but uneven p orbitals, which aren't counted, often outweigh it.", "At Ti2 and Rh, a coarser mesh of k-points may change the gradient by up to a quarter, or by 0.04 × 10²¹ V/m² where it is small."]}, "run_times": {"this_property": ["r²SCAN single point with electric field gradients, 2 runs (24 atoms, spin-polarised): 48 s (256 k-points) and 73 s (576 k-points) on 16 vCPUs (AMD EPYC).", "r²SCAN single point (24 atoms, 256 k-points, spin-polarised): 54 s on 16 vCPUs (AMD EPYC).", "Together these used 47 vCPU-minutes."]}}